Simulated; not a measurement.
{"formula": "C3H10NO5P", "space_group": "P2_1/c", "property": "Bader charges", "method": {"name": "r²SCAN+rVV10, with Bader's analysis of the density", "program": "our DFT code", "known_error": "In our tests on over 100 crystals, our DFT code's and VASP's mean charges of an element differed by 0.01 e in the median, and by about 0.3 e at most, in perchlorates, where our DFT code's match a calculation with all the electrons."}, "notes": ["Sites are numbered by element in the order of the structure's list, and are given only where an element's atoms differ by 0.05 e or more.", "A Bader charge is not an oxidation state: in a salt it's usually smaller, and in an alloy it also counts how the atoms share the space.", "Our own script averages the atoms' charges, and gives any maximum of the density on a bond between two like atoms of a non-metal or metalloid to those atoms.", "The remaining notes are on the crystal's structure and ground state.", "In a crystal of molecules, the gap in r²SCAN+rVV10 was typically 35 to 45% narrower than by G₀W₀ in our tests."], "values": {"mean_charges_e": {"C": 0.45, "H": 0.32, "P": 3.44, "O": -1.37, "N": -1.19}, "charges_of_unlike_sites_e": {"C1": -0.69, "C2": 0.33, "C3": 1.71, "H1": 0.53, "H2": 0.09, "H3": 0.52, "H4": 0.52, "H5": 0.1, "H6": -0.57, "H7": 0.08, "H8": 0.64, "H9": 0.67, "H10": 0.65, "O1": -1.53, "O2": -1.53, "O3": -1.28, "O4": -1.24, "O5": -1.25}, "mean_basin_volumes_Å3": {"C": 7.4, "H": 4.0, "P": 4.5, "O": 18.0, "N": 12.8}}, "structure": {"cell": {"a": 6.629, "b": 14.527, "c": 9.502, "beta": 127.55}, "sites": [["C", "4e", 0.0515, 0.1182, 0.1723], ["C", "4e", 0.1231, 0.5483, 0.3302], ["C", "4e", 0.3301, 0.5942, 0.3314], ["H", "4e", 0.0901, 0.0548, 0.6617], ["H", "4e", 0.1153, 0.1713, 0.273], ["H", "4e", 0.1354, 0.5553, 0.8051], ["H", "4e", 0.1407, 0.0254, 0.4405], ["H", "4e", 0.2216, 0.0824, 0.2062], ["H", "4e", 0.2403, 0.7444, 0.5588], ["H", "4e", 0.2145, 0.5063, 0.45], ["H", "4e", 0.2211, 0.1729, 0.5621], ["H", "4e", 0.3659, 0.1707, 0.0137], ["H", "4e", 0.4507, 0.1057, 0.689], ["P", "4e", 0.0802, 0.6733, 0.5385], ["O", "4e", 0.1398, 0.219, 0.9775], ["O", "4e", 0.2326, 0.6038, 0.6863], ["O", "4e", 0.2631, 0.1088, 0.604], ["O", "4e", 0.3427, 0.5882, 0.2093], ["O", "4e", 0.4891, 0.6394, 0.4804], ["N", "4e", 0.027, 0.5139, 0.8249]], "relaxed_in": "r²SCAN+rVV10", "starting_structure": "a measured one from the Crystallography Open Database"}, "ground_state": {"method": "r²SCAN+rVV10", "program": "our DFT code", "energy_above_hull_meV_per_atom": 162, "magnetic_order": "none"}, "notes_on_the_results": {"notes": ["The basins leave out 7% of the cell, where the density is under 0.001 electrons per bohr³."]}, "run_times": {"this_property": ["Our DFT code, r²SCAN+rVV10 single point with Bader charges (80 atoms, 60 k-points): 45 s on 16 vCPUs (Intel Xeon)."]}}